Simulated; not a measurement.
{"material": "TaAl₃ on H-terminated diamond(110)", "family": "contacts to diamond", "design": {"semiconductor": "diamond", "face": "(110)", "contact": "TaAl3", "termination": "H"}, "name": "TaAl₃ on H-terminated diamond(110)", "semiconductor": "diamond", "semiconductor_face": "(110)", "contact": "TaAl3", "contact_structure": "relaxed from COD 4312726", "contact_space_group": "I4/mmm", "spin": "none, so any magnetic order is left out", "terminating_element": "H", "segregated_element": null, "method": "Periodic cells of alternating semiconductor and contact, each with two interfaces and its own orientation of the contact, which takes the strain. The learned potential PET-MAD chose each cell's endings and arrangement. Our DFT code then relaxed all but the semiconductor's middle in r²SCAN (PAW, 480 eV). A barrier joins r²SCAN's Fermi level to the bulk's HSE06 band edges through the electrostatic potential in that middle, with spin–orbit coupling in the valence edge. It and the interface energy are means of the cell's two interfaces. The interface energy is against the bulk semiconductor and the strained contact, whose strain energy is the learned potential's, at the chemical potentials given, which are in the middle of any range that is left free, and against the pure element for any added atoms. That with no reservoir has each cell at the potentials that favour it least, of those that the two crystals allow. A relaxation has settled once its forces are under 0.12 eV/Å and the next step promises under 0.03 eV, or once they are under 0.35 eV/Å and two steps have gained under 0.03 eV.", "check_against_measurements": {"summary": "This method failed its comparison with measurements on such contacts. Against published hole barriers of 38 contacts on bare or terminated diamond, it was 0.62 eV off (root mean square), and 0.31 eV too high on average. The difference between two contacts or terminations was 0.66 eV off, which ties with the 0.67 eV of predicting none. Compounds and interface energies are unchecked. That comparison came before terminated faces were made to keep their order, and a rerun of most of those cases was no better. The calculated gap is 5.30 eV, against a measured 5.47 (as quoted by Baumann and Nemanich, Journal of Applied Physics 83, 2072, 1998). So these values are this method's, and aren't known to be a real contact's.", "properties": {}}, "notes": ["every interface is clean and at 0 K; the search lets the outer 3 to 4 Å of each crystal mix, which for a reactive metal can take up most or all of the contact, as that may be only 11 Å thick", "the search is short and can miss the lowest arrangement, and the barriers have no image lowering or band bending", "the k-mesh is shifted to leave out the zone's centre, so states at a band's very edge aren't sampled; a negative barrier means that the Fermi level lies in the band, and its size is rough", "VASP supplied the band edges' small steps from the k-mesh to the true extrema, and the spin–orbit shift", "each face has one terminating atom for each of its outer atoms, and the search favoured arrangements that keep that layer on it under the contact"], "caution": "Some of these results are doubtful; see the notes after them.", "electron_barrier_eV": 4.86, "hole_barrier_eV": 0.44, "hse06_band_gap_eV": 5.3, "interface_energy_J_per_m2": 0.93, "interface_energy_with_no_reservoir_J_per_m2": 1.15, "values_are": "means over the cells", "cells_without_a_result": 0, "barrier_standard_error_eV": 0.08, "barrier_standard_error_is": "from the 0.14 eV by which such a contact's cells usually scatter", "chemical_potentials_against_the_elements_eV": {"C": 0.0, "Ta": -0.74, "Al": -0.25}, "cells": [{"contact_face": "(112)", "contact_strains_percent": [-0.2, -1.5], "area_angstrom2": 53.8, "formula": "C180H24Al36Ta12", "electron_barrier_eV": 4.86, "hole_barrier_eV": 0.44, "interface_energy_J_per_m2": 0.87, "rough_electron_barriers_at_the_semiconductors_upper_and_lower_faces_from_the_field_in_its_middle_eV": [4.81, 4.91], "k_mesh": [6, 4, 1], "largest_force_eV_per_angstrom": 0.224, "relaxation_settled": true, "thickest_mixed_layer_angstrom": 0.0, "contact_atoms": 48, "contact_atoms_over_3.6_angstrom_from_the_semiconductors": 48, "structure_from_the_learned_potential": {"lattice_angstrom": [[5.035, 0.0, 0.0], [0.0, 10.682, 0.0], [1.151, -4.361, 38.021]], "species": ["Al", "Al", "Al", "Al", "Al", "Al", "Ta", "Ta", "Ta", "Ta", "Al", "Al", "Al", "Al", "Al", "Al", "H", "H", "H", "H", "H", "H", "H", "H", "H", "H", "H", "H", "C", "C", "C", "C", "C", "C", "C", "C", "C", "C", "C", "C", "C", "C", "C", "C", "C", "C", "C", "C", "C", "C", "C", "C", "C", "C", "C", "C", "C", "C", "C", "C", "C", "C", "C", "C", "C", "C", "C", "C", "C", "C", "C", "C", "C", "C", "C", "C", "C", "C", "C", "C", "C", "C", "C", "C", "C", "C", "C", "C", "C", "C", "C", "C", "C", "C", "C", "C", "C", "C", "C", "C", "C", "C", "C", "C", "C", "C", "C", "C", "C", "C", "C", "C", "C", "C", "C", "C", "C", "C", "C", "C", "C", "C", "C", "C", "C", "C", "C", "C", "C", "C", "C", "C", "C", "C", "C", "C", "C", "C", "C", "C", "C", "C", "C", "C", "C", "C", "C", "C", "C", "C", "C", "C", "C", "C", "C", "C", "C", "C", "C", "C", "C", "C", "C", "C", "C", "C", "C", "C", "C", "C", "C", "C", "C", "C", "C", "C", "C", "C", "C", "C", "C", "C", "C", "C", "C", "C", "C", "C", "C", "C", "C", "C", "C", "C", "C", "C", "C", "C", "C", "C", "C", "C", "C", "C", "C", "C", "C", "C", "H", "H", "H", "H", "H", "H", "H", "H", "H", "H", "H", "H", "Al", "Al", "Al", "Al", "Al", "Al", "Ta", "Ta", "Ta", "Ta", "Al", "Al", "Al", "Al", "Al", "Al", "Al", "Al", "Al", "Al", "Al", "Al", "Ta", "Ta", "Al", "Al", "Al", "Al", "Al", "Al", "Ta", "Ta"], "cartesian_positions_angstrom": [[0.957, 10.179, -14.942], [0.949, 4.838, -14.947], [3.497, 3.493, -14.887], [3.501, 8.834, -14.878], [3.499, 6.18, -14.889], [3.502, 0.839, -14.884], [0.985, 7.51, -14.905], [0.985, 2.17, -14.907], [2.417, 10.186, -12.737], [2.412, 4.842, -12.742], [4.957, 6.136, -12.599], [4.96, 0.794, -12.59], [4.957, 3.547, -12.601], [4.964, 8.89, -12.585], [2.429, 7.514, -12.381], [2.423, 2.173, -12.38], [3.778, 8.585, -9.06], [2.52, 10.111, -9.07], [1.268, 8.585, -9.062], [3.775, 1.465, -9.066], [2.517, 6.544, -9.064], [3.781, 5.021, -9.06], [5.041, 10.106, -9.07], [5.036, 2.984, -9.066], [5.04, 6.542, -9.064], [1.259, 5.023, -9.062], [1.258, 1.47, -9.066], [2.515, 2.976, -9.06], [5.037, 0.017, -8.153], [3.779, 7.989, -8.146], [3.776, 4.427, -8.144], [5.036, 3.577, -8.149], [3.777, 0.871, -8.149], [2.518, 0.021, -8.15], [2.52, 7.138, -8.147], [1.26, 0.872, -8.152], [2.518, 3.574, -8.148], [5.038, 7.136, -8.147], [1.261, 7.989, -8.147], [1.26, 4.429, -8.147], [2.518, 9.789, -6.922], [3.777, 8.905, -6.921], [5.037, 9.787, -6.923], [1.26, 1.782, -6.922], [3.779, 5.341, -6.918], [2.518, 2.666, -6.919], [5.037, 2.666, -6.917], [3.777, 1.782, -6.92], [1.26, 8.903, -6.92], [2.518, 6.225, -6.917], [5.037, 6.225, -6.918], [1.259, 5.34, -6.919], [5.036, -0.002, -5.664], [3.778, 8.012, -5.663], [2.521, -0.002, -5.661], [1.261, 0.889, -5.664], [5.037, 7.12, -5.661], [1.262, 4.45, -5.66], [1.261, 8.011, -5.662], [2.52, 7.12, -5.659], [3.782, 4.448, -5.66], [5.04, 3.556, -5.658], [3.778, 0.891, -5.661], [2.522, 3.557, -5.661], [0.002, 6.23, -4.404], [5.038, 9.791, -4.405], [2.52, 2.668, -4.404], [2.52, 6.23, -4.403], [3.779, 8.901, -4.406], [2.519, 9.79, -4.404], [1.261, 5.34, -4.404], [1.261, 1.778, -4.406], [3.778, 5.34, -4.405], [3.779, 1.78, -4.404], [1.261, 8.9, -4.404], [0.002, 2.667, -4.4], [0.0, 7.121, -3.147], [3.777, 4.451, -3.147], [0.0, 0.0, -3.147], [3.777, 8.011, -3.147], [0.0, 3.561, -3.147], [3.777, 0.89, -3.147], [2.518, 7.121, -3.147], [1.259, 4.451, -3.147], [2.518, 0.0, -3.147], [1.259, 8.011, -3.147], [2.518, 3.561, -3.147], [1.259, 0.89, -3.147], [1.259, 8.902, -1.888], [0.0, 6.231, -1.888], [1.259, 1.78, -1.888], [0.0, 9.792, -1.888], [1.259, 5.341, -1.888], [0.0, 2.67, -1.888], [3.777, 8.902, -1.888], [2.518, 6.231, -1.888], [3.777, 1.78, -1.888], [2.518, 9.792, -1.888], [3.777, 5.341, -1.888], [2.518, 2.67, -1.888], [2.518, 0.0, -0.629], [1.259, 8.011, -0.629], [2.518, 3.561, -0.629], [1.259, 0.89, -0.629], [2.518, 7.121, -0.629], [1.259, 4.451, -0.629], [0.0, 0.0, -0.629], [3.777, 8.011, -0.629], [0.0, 3.561, -0.629], [3.777, 0.89, -0.629], [0.0, 7.121, -0.629], [3.777, 4.451, -0.629], [3.777, 1.78, 0.629], [2.518, 9.792, 0.629], [3.777, 5.341, 0.629], [2.518, 2.67, 0.629], [3.777, 8.902, 0.629], [2.518, 6.231, 0.629], [1.259, 1.78, 0.629], [0.0, 9.792, 0.629], [1.259, 5.341, 0.629], [0.0, 2.67, 0.629], [1.259, 8.902, 0.629], [0.0, 6.231, 0.629], [0.0, 3.561, 1.888], [3.777, 0.89, 1.888], [0.0, 7.121, 1.888], [3.777, 4.451, 1.888], [0.0, 0.0, 1.888], [3.777, 8.011, 1.888], [2.518, 3.561, 1.888], [1.259, 0.89, 1.888], [2.518, 7.121, 1.888], [1.259, 4.451, 1.888], [2.518, 0.0, 1.888], [1.259, 8.011, 1.888], [1.259, 5.341, 3.147], [0.0, 2.67, 3.147], [1.259, 8.902, 3.147], [0.0, 6.231, 3.147], [1.259, 1.78, 3.147], [0.0, 9.792, 3.147], [3.777, 5.341, 3.147], [2.518, 2.67, 3.147], [3.777, 8.902, 3.147], [2.518, 6.231, 3.147], [3.777, 1.78, 3.147], [2.518, 9.792, 3.147], [2.518, 3.56, 4.405], [-0.0, 7.121, 4.405], [3.775, 0.89, 4.405], [3.776, 8.011, 4.406], [2.516, -0.002, 4.406], [2.516, 7.121, 4.405], [5.038, 3.558, 4.407], [1.258, 8.012, 4.404], [1.257, 0.89, 4.404], [1.26, 4.454, 4.406], [3.779, 4.45, 4.404], [-0.001, -0.002, 4.406], [-0.002, 6.23, 5.662], [2.518, 2.671, 5.663], [2.519, 6.231, 5.662], [1.259, 5.342, 5.664], [3.773, 8.901, 5.663], [1.256, 8.9, 5.664], [-0.003, 9.791, 5.664], [3.776, 5.339, 5.663], [2.515, 9.792, 5.664], [5.036, 2.669, 5.665], [1.261, 1.78, 5.663], [3.776, 1.78, 5.662], [3.776, 8.011, 6.92], [3.776, 4.45, 6.92], [1.259, 4.452, 6.92], [2.517, 0.001, 6.921], [2.517, 3.559, 6.92], [2.517, 7.119, 6.92], [5.034, 7.119, 6.921], [5.034, 10.684, 6.92], [1.257, 8.011, 6.922], [1.258, 0.892, 6.921], [0.001, 3.56, 6.922], [3.775, 0.894, 6.921], [2.52, 9.788, 8.179], [3.779, 8.903, 8.182], [2.519, 2.669, 8.18], [1.261, 1.784, 8.179], [1.258, 5.345, 8.178], [5.034, 6.227, 8.179], [2.517, 6.229, 8.18], [0.002, 9.789, 8.179], [3.776, 1.783, 8.182], [3.774, 5.344, 8.179], [0.0, 2.666, 8.179], [1.261, 8.905, 8.18], [1.26, 0.873, 9.408], [2.519, 0.022, 9.405], [2.52, 3.583, 9.406], [-0.0, 7.135, 9.411], [3.775, 7.989, 9.409], [2.514, 7.137, 9.411], [3.779, 0.874, 9.411], [1.26, 4.435, 9.408], [0.002, 0.02, 9.407], [5.039, 3.578, 9.407], [3.78, 4.432, 9.407], [1.256, 7.991, 9.409], [1.264, 1.468, 10.323], [2.517, 10.106, 10.318], [0.001, 6.54, 10.327], [2.519, 2.984, 10.317], [1.259, 5.033, 10.321], [2.51, 6.54, 10.325], [3.781, 1.47, 10.327], [5.046, 2.983, 10.321], [0.001, 10.103, 10.319], [3.777, 5.028, 10.323], [3.778, 8.59, 10.322], [1.255, 8.582, 10.328], [1.366, 5.822, 13.702], [1.361, 0.483, 13.707], [3.865, 7.196, 13.898], [3.863, 9.785, 13.9], [3.87, 1.854, 13.906], [3.87, 4.446, 13.914], [1.384, 3.153, 14.059], [1.377, 8.49, 14.048], [2.805, 5.82, 16.221], [2.804, 0.481, 16.219], [0.29, 7.144, 16.188], [0.293, 1.803, 16.194], [0.292, 9.83, 16.191], [0.296, 4.49, 16.2], [2.862, 3.148, 16.253], [2.853, 8.489, 16.246], [4.27, 5.819, 18.484], [4.268, 0.478, 18.482], [1.744, 7.151, 18.51], [1.745, 1.81, 18.511], [1.746, 4.484, 18.515], [1.743, 9.825, 18.509], [4.269, 3.15, 18.554], [4.266, 8.491, 18.548], [0.689, 3.149, 20.845], [0.688, 8.489, 20.842], [3.2, 4.48, 20.822], [3.197, 9.821, 20.817], [3.197, 1.813, 20.819], [3.198, 7.154, 20.82], [0.672, 0.479, 20.781], [0.675, 5.82, 20.785]]}, "structure_relaxed_in_r2scan": {"lattice_angstrom": [[5.035, 0.0, 0.0], [0.0, 10.682, 0.0], [1.101, -4.363, 37.878]], "species": ["Al", "Al", "Al", "Al", "Al", "Al", "Ta", "Ta", "Ta", "Ta", "Al", "Al", "Al", "Al", "Al", "Al", "H", "H", "H", "H", "H", "H", "H", "H", "H", "H", "H", "H", "C", "C", "C", "C", "C", "C", "C", "C", "C", "C", "C", "C", "C", "C", "C", "C", "C", "C", "C", "C", "C", "C", "C", "C", "C", "C", "C", "C", "C", "C", "C", "C", "C", "C", "C", "C", "C", "C", "C", "C", "C", "C", "C", "C", "C", "C", "C", "C", "C", "C", "C", "C", "C", "C", "C", "C", "C", "C", "C", "C", "C", "C", "C", "C", "C", "C", "C", "C", "C", "C", "C", "C", "C", "C", "C", "C", "C", "C", "C", "C", "C", "C", "C", "C", "C", "C", "C", "C", "C", "C", "C", "C", "C", "C", "C", "C", "C", "C", "C", "C", "C", "C", "C", "C", "C", "C", "C", "C", "C", "C", "C", "C", "C", "C", "C", "C", "C", "C", "C", "C", "C", "C", "C", "C", "C", "C", "C", "C", "C", "C", "C", "C", "C", "C", "C", "C", "C", "C", "C", "C", "C", "C", "C", "C", "C", "C", "C", "C", "C", "C", "C", "C", "C", "C", "C", "C", "C", "C", "C", "C", "C", "C", "C", "C", "C", "C", "C", "C", "C", "C", "C", "C", "C", "C", "C", "C", "C", "C", "C", "C", "H", "H", "H", "H", "H", "H", "H", "H", "H", "H", "H", "H", "Al", "Al", "Al", "Al", "Al", "Al", "Ta", "Ta", "Ta", "Ta", "Al", "Al", "Al", "Al", "Al", "Al", "Al", "Al", "Al", "Al", "Al", "Al", "Ta", "Ta", "Al", "Al", "Al", "Al", "Al", "Al", "Ta", "Ta"], "cartesian_positions_angstrom": [[0.931, 10.183, -14.818], [0.931, 4.842, -14.818], [3.491, 3.502, -14.783], [3.491, 8.842, -14.783], [3.491, 6.184, -14.783], [3.491, 0.842, -14.783], [0.986, 7.513, -14.78], [0.986, 2.172, -14.78], [2.39, 10.183, -12.616], [2.389, 4.843, -12.615], [4.962, 6.133, -12.48], [4.963, 0.792, -12.481], [4.962, 3.551, -12.48], [4.962, 8.893, -12.482], [2.421, 7.513, -12.245], [2.422, 2.172, -12.25], [3.776, 8.588, -9.077], [2.513, 10.112, -9.08], [1.264, 8.586, -9.076], [3.77, 1.463, -9.072], [2.52, 6.551, -9.076], [3.778, 5.028, -9.078], [5.036, 10.108, -9.075], [5.032, 2.983, -9.074], [5.036, 6.552, -9.077], [1.254, 5.023, -9.076], [1.253, 1.462, -9.078], [2.516, 2.984, -9.076], [5.032, 0.017, -8.157], [3.778, 7.994, -8.16], [3.776, 4.434, -8.16], [5.034, 3.579, -8.159], [3.775, 0.872, -8.155], [2.513, 0.021, -8.16], [2.518, 7.14, -8.156], [1.252, 0.873, -8.158], [2.517, 3.579, -8.159], [5.037, 7.143, -8.159], [1.26, 7.995, -8.158], [1.257, 4.43, -8.158], [2.52, 9.787, -6.93], [3.778, 8.905, -6.929], [5.037, 9.788, -6.926], [1.26, 1.784, -6.928], [3.777, 5.344, -6.927], [2.516, 2.67, -6.928], [5.037, 2.67, -6.926], [3.776, 1.788, -6.926], [1.261, 8.904, -6.926], [2.518, 6.228, -6.924], [5.036, 6.229, -6.933], [1.259, 5.342, -6.928], [5.038, -0.0, -5.663], [3.78, 8.014, -5.667], [2.519, -0.001, -5.669], [1.261, 0.893, -5.665], [5.037, 7.12, -5.67], [1.263, 4.45, -5.665], [1.26, 8.011, -5.663], [2.521, 7.123, -5.666], [3.779, 4.452, -5.663], [5.038, 3.562, -5.662], [3.779, 0.892, -5.668], [2.522, 3.558, -5.664], [0.004, 6.233, -4.41], [5.036, 9.789, -4.406], [2.522, 2.67, -4.403], [2.52, 6.233, -4.408], [3.776, 8.9, -4.405], [2.519, 9.794, -4.407], [1.262, 5.341, -4.406], [1.261, 1.781, -4.407], [3.781, 5.343, -4.404], [3.781, 1.778, -4.407], [1.261, 8.902, -4.407], [0.003, 2.671, -4.407], [0.0, 7.121, -3.147], [3.777, 4.451, -3.147], [0.0, 0.0, -3.147], [3.777, 8.011, -3.147], [0.0, 3.561, -3.147], [3.777, 0.89, -3.147], [2.518, 7.121, -3.147], [1.259, 4.451, -3.147], [2.518, 0.0, -3.147], [1.259, 8.011, -3.147], [2.518, 3.561, -3.147], [1.259, 0.89, -3.147], [1.259, 8.902, -1.888], [0.0, 6.231, -1.888], [1.259, 1.78, -1.888], [0.0, 9.792, -1.888], [1.259, 5.341, -1.888], [0.0, 2.67, -1.888], [3.777, 8.902, -1.888], [2.518, 6.231, -1.888], [3.777, 1.78, -1.888], [2.518, 9.792, -1.888], [3.777, 5.341, -1.888], [2.518, 2.67, -1.888], [2.518, 0.0, -0.629], [1.259, 8.011, -0.629], [2.518, 3.561, -0.629], [1.259, 0.89, -0.629], [2.518, 7.121, -0.629], [1.259, 4.451, -0.629], [0.0, 0.0, -0.629], [3.777, 8.011, -0.629], [0.0, 3.561, -0.629], [3.777, 0.89, -0.629], [0.0, 7.121, -0.629], [3.777, 4.451, -0.629], [3.777, 1.78, 0.629], [2.518, 9.792, 0.629], [3.777, 5.341, 0.629], [2.518, 2.67, 0.629], [3.777, 8.902, 0.629], [2.518, 6.231, 0.629], [1.259, 1.78, 0.629], [0.0, 9.792, 0.629], [1.259, 5.341, 0.629], [0.0, 2.67, 0.629], [1.259, 8.902, 0.629], [0.0, 6.231, 0.629], [0.0, 3.561, 1.888], [3.777, 0.89, 1.888], [0.0, 7.121, 1.888], [3.777, 4.451, 1.888], [0.0, 0.0, 1.888], [3.777, 8.011, 1.888], [2.518, 3.561, 1.888], [1.259, 0.89, 1.888], [2.518, 7.121, 1.888], [1.259, 4.451, 1.888], [2.518, 0.0, 1.888], [1.259, 8.011, 1.888], [1.259, 5.341, 3.147], [0.0, 2.67, 3.147], [1.259, 8.902, 3.147], [0.0, 6.231, 3.147], [1.259, 1.78, 3.147], [0.0, 9.792, 3.147], [3.777, 5.341, 3.147], [2.518, 2.67, 3.147], [3.777, 8.902, 3.147], [2.518, 6.231, 3.147], [3.777, 1.78, 3.147], [2.518, 9.792, 3.147], [2.518, 3.559, 4.409], [0.0, 7.119, 4.406], [3.779, 0.889, 4.407], [3.777, 8.012, 4.406], [2.521, -0.003, 4.407], [2.518, 7.119, 4.406], [5.036, 3.56, 4.407], [1.259, 8.012, 4.403], [1.263, 0.889, 4.406], [1.26, 4.449, 4.405], [3.776, 4.45, 4.406], [0.003, -0.002, 4.405], [0.004, 6.23, 5.665], [2.518, 2.667, 5.666], [2.52, 6.229, 5.663], [1.262, 5.338, 5.666], [3.778, 8.902, 5.664], [1.26, 8.899, 5.665], [0.002, 9.79, 5.666], [3.78, 5.34, 5.666], [2.519, 9.79, 5.667], [5.034, 2.669, 5.667], [1.258, 1.778, 5.666], [3.777, 1.778, 5.666], [3.777, 8.011, 6.922], [3.778, 4.451, 6.926], [1.261, 4.447, 6.923], [2.52, -0.002, 6.926], [2.521, 3.557, 6.926], [2.52, 7.115, 6.923], [5.037, 7.121, 6.922], [5.037, 10.681, 6.924], [1.262, 8.009, 6.924], [1.261, 0.89, 6.925], [0.001, 3.558, 6.926], [3.778, 0.891, 6.926], [2.516, 9.786, 8.187], [3.776, 8.904, 8.183], [2.519, 2.666, 8.19], [1.261, 1.782, 8.186], [1.261, 5.344, 8.183], [5.038, 6.228, 8.184], [2.52, 6.226, 8.186], [-0.002, 9.79, 8.187], [3.779, 1.784, 8.187], [3.779, 5.345, 8.186], [0.002, 2.668, 8.191], [1.256, 8.903, 8.184], [1.259, 0.874, 9.419], [2.52, 0.021, 9.414], [2.518, 3.582, 9.418], [-0.002, 7.146, 9.411], [3.773, 7.996, 9.416], [2.517, 7.139, 9.416], [3.775, 0.877, 9.42], [1.259, 4.438, 9.418], [-0.003, 0.023, 9.416], [5.035, 3.584, 9.419], [3.776, 4.439, 9.422], [1.259, 7.993, 9.417], [1.261, 1.466, 10.337], [2.521, 10.11, 10.331], [-0.002, 6.554, 10.328], [2.521, 2.986, 10.334], [1.259, 5.032, 10.335], [2.517, 6.549, 10.334], [3.776, 1.471, 10.336], [5.036, 2.988, 10.335], [-0.004, 10.112, 10.333], [3.774, 5.033, 10.339], [3.771, 8.585, 10.334], [1.26, 8.582, 10.339], [1.38, 5.821, 13.618], [1.38, 0.48, 13.614], [3.873, 7.2, 13.852], [3.873, 9.782, 13.852], [3.874, 1.859, 13.851], [3.874, 4.441, 13.851], [1.411, 3.15, 13.986], [1.41, 8.492, 13.989], [2.814, 5.82, 16.152], [2.814, 0.48, 16.151], [0.309, 7.15, 16.156], [0.31, 1.808, 16.155], [0.309, 9.833, 16.156], [0.31, 4.491, 16.155], [2.87, 3.15, 16.19], [2.87, 8.491, 16.191], [4.257, 5.82, 18.441], [4.257, 0.479, 18.44], [1.732, 7.156, 18.474], [1.732, 1.815, 18.474], [1.732, 4.484, 18.474], [1.732, 9.825, 18.474], [4.254, 3.15, 18.506], [4.254, 8.491, 18.506], [0.644, 3.149, 20.812], [0.644, 8.49, 20.812], [3.17, 4.485, 20.778], [3.17, 9.826, 20.779], [3.17, 1.814, 20.779], [3.17, 7.155, 20.778], [0.647, 0.479, 20.746], [0.647, 5.82, 20.746]]}}, {"contact_face": "(101)", "contact_strains_percent": [3.3, -3.0], "area_angstrom2": 53.8, "formula": "C180H24Al36Ta9", "electron_barrier_eV": 4.85, "hole_barrier_eV": 0.44, "interface_energy_J_per_m2": 0.98, "rough_electron_barriers_at_the_semiconductors_upper_and_lower_faces_from_the_field_in_its_middle_eV": [4.93, 4.78], "k_mesh": [6, 4, 1], "largest_force_eV_per_angstrom": 0.19, "relaxation_settled": true, "thickest_mixed_layer_angstrom": 0.0, "contact_atoms": 45, "contact_atoms_over_3.6_angstrom_from_the_semiconductors": 45, "structure_from_the_learned_potential": {"lattice_angstrom": [[5.035, 0.0, 0.0], [0.0, 10.682, 0.0], [2.057, -5.261, 37.46]], "species": ["Ta", "Ta", "Ta", "Al", "Al", "Al", "Al", "Al", "Al", "Al", "Al", "Al", "H", "H", "H", "H", "H", "H", "H", "H", "H", "H", "H", "H", "C", "C", "C", "C", "C", "C", "C", "C", "C", "C", "C", "C", "C", "C", "C", "C", "C", "C", "C", "C", "C", "C", "C", "C", "C", "C", "C", "C", "C", "C", "C", "C", "C", "C", "C", "C", "C", "C", "C", "C", "C", "C", "C", "C", "C", "C", "C", "C", "C", "C", "C", "C", "C", "C", "C", "C", "C", "C", "C", "C", "C", "C", "C", "C", "C", "C", "C", "C", "C", "C", "C", "C", "C", "C", "C", "C", "C", "C", "C", "C", "C", "C", "C", "C", "C", "C", "C", "C", "C", "C", "C", "C", "C", "C", "C", "C", "C", "C", "C", "C", "C", "C", "C", "C", "C", "C", "C", "C", "C", "C", "C", "C", "C", "C", "C", "C", "C", "C", "C", "C", "C", "C", "C", "C", "C", "C", "C", "C", "C", "C", "C", "C", "C", "C", "C", "C", "C", "C", "C", "C", "C", "C", "C", "C", "C", "C", "C", "C", "C", "C", "C", "C", "C", "C", "C", "C", "C", "C", "C", "C", "C", "C", "C", "C", "C", "C", "C", "C", "C", "C", "C", "C", "C", "C", "C", "C", "C", "C", "C", "C", "H", "H", "H", "H", "H", "H", "H", "H", "H", "H", "H", "H", "Al", "Al", "Al", "Al", "Al", "Al", "Al", "Al", "Al", "Ta", "Ta", "Ta", "Al", "Al", "Al", "Al", "Al", "Al", "Al", "Al", "Al", "Ta", "Ta", "Ta", "Al", "Al", "Al", "Al", "Al", "Al", "Al", "Al", "Al"], "cartesian_positions_angstrom": [[1.547, 3.774, -15.889], [4.903, 0.212, -15.888], [3.225, 7.334, -15.888], [4.129, 4.804, -15.024], [0.772, 8.364, -15.022], [2.45, 1.244, -15.02], [5.042, 2.324, -13.924], [3.367, 9.444, -13.919], [1.69, 5.884, -13.919], [0.88, 10.468, -13.344], [4.242, 6.905, -13.343], [2.559, 3.351, -13.343], [3.768, 4.768, -10.328], [2.515, 6.807, -10.328], [1.259, 8.327, -10.332], [5.028, 6.805, -10.327], [3.78, 8.32, -10.324], [3.775, 1.208, -10.33], [5.041, 3.246, -10.328], [1.257, 4.76, -10.324], [2.519, 10.363, -10.328], [0.006, 10.366, -10.326], [2.522, 3.242, -10.324], [1.259, 1.196, -10.325], [2.515, 6.214, -9.41], [3.773, 5.36, -9.409], [3.777, 8.919, -9.41], [5.032, 6.214, -9.409], [1.259, 8.918, -9.412], [3.779, 1.798, -9.41], [1.257, 5.36, -9.41], [5.038, 2.651, -9.41], [2.517, 9.773, -9.41], [1.261, 1.796, -9.411], [2.52, 2.65, -9.405], [5.037, 9.774, -9.407], [3.776, 4.444, -8.181], [3.776, 8.008, -8.178], [2.517, 7.123, -8.18], [2.519, 0.002, -8.181], [-0.0, 3.561, -8.181], [3.777, 0.886, -8.18], [1.258, 4.445, -8.181], [5.034, 7.122, -8.178], [1.257, 8.006, -8.181], [1.261, 0.886, -8.18], [2.517, 3.561, -8.179], [5.037, 10.685, -8.178], [3.775, 5.338, -6.922], [1.259, 1.78, -6.92], [1.258, 8.898, -6.921], [3.776, 1.779, -6.92], [1.258, 5.338, -6.922], [2.517, 2.669, -6.921], [-0.0, 2.669, -6.92], [2.518, 9.79, -6.923], [2.517, 6.229, -6.923], [5.034, 6.229, -6.921], [5.035, 9.79, -6.921], [3.778, 8.898, -6.917], [3.775, 4.449, -5.663], [2.516, 3.56, -5.664], [1.259, 8.009, -5.661], [2.516, -0.002, -5.664], [5.034, 3.561, -5.662], [1.258, 4.449, -5.663], [0.002, -0.002, -5.663], [3.777, 0.886, -5.662], [1.259, 0.888, -5.664], [2.518, 7.119, -5.664], [5.035, 7.119, -5.662], [3.777, 8.008, -5.661], [0.0, 2.671, -4.404], [2.518, 2.67, -4.404], [2.516, 9.791, -4.404], [1.259, 8.898, -4.403], [1.259, 5.338, -4.405], [2.518, 6.231, -4.404], [1.258, 1.778, -4.406], [-0.001, 6.229, -4.403], [5.035, 9.79, -4.404], [3.778, 1.778, -4.405], [3.775, 8.898, -4.405], [3.776, 5.337, -4.404], [0.0, 7.121, -3.147], [3.777, 4.451, -3.147], [0.0, 0.0, -3.147], [3.777, 8.011, -3.147], [0.0, 3.561, -3.147], [3.777, 0.89, -3.147], [2.518, 7.121, -3.147], [1.259, 4.451, -3.147], [2.518, 0.0, -3.147], [1.259, 8.011, -3.147], [2.518, 3.561, -3.147], [1.259, 0.89, -3.147], [1.259, 8.902, -1.888], [0.0, 6.231, -1.888], [1.259, 1.78, -1.888], [0.0, 9.792, -1.888], [1.259, 5.341, -1.888], [0.0, 2.67, -1.888], [3.777, 8.902, -1.888], [2.518, 6.231, -1.888], [3.777, 1.78, -1.888], [2.518, 9.792, -1.888], [3.777, 5.341, -1.888], [2.518, 2.67, -1.888], [2.518, 0.0, -0.629], [1.259, 8.011, -0.629], [2.518, 3.561, -0.629], [1.259, 0.89, -0.629], [2.518, 7.121, -0.629], [1.259, 4.451, -0.629], [0.0, 0.0, -0.629], [3.777, 8.011, -0.629], [0.0, 3.561, -0.629], [3.777, 0.89, -0.629], [0.0, 7.121, -0.629], [3.777, 4.451, -0.629], [3.777, 1.78, 0.629], [2.518, 9.792, 0.629], [3.777, 5.341, 0.629], [2.518, 2.67, 0.629], [3.777, 8.902, 0.629], [2.518, 6.231, 0.629], [1.259, 1.78, 0.629], [0.0, 9.792, 0.629], [1.259, 5.341, 0.629], [0.0, 2.67, 0.629], [1.259, 8.902, 0.629], [0.0, 6.231, 0.629], [0.0, 3.561, 1.888], [3.777, 0.89, 1.888], [0.0, 7.121, 1.888], [3.777, 4.451, 1.888], [0.0, 0.0, 1.888], [3.777, 8.011, 1.888], [2.518, 3.561, 1.888], [1.259, 0.89, 1.888], [2.518, 7.121, 1.888], [1.259, 4.451, 1.888], [2.518, 0.0, 1.888], [1.259, 8.011, 1.888], [1.259, 5.341, 3.147], [0.0, 2.67, 3.147], [1.259, 8.902, 3.147], [0.0, 6.231, 3.147], [1.259, 1.78, 3.147], [0.0, 9.792, 3.147], [3.777, 5.341, 3.147], [2.518, 2.67, 3.147], [3.777, 8.902, 3.147], [2.518, 6.231, 3.147], [3.777, 1.78, 3.147], [2.518, 9.792, 3.147], [3.777, 0.89, 4.401], [2.515, 3.558, 4.404], [1.259, 0.891, 4.402], [2.518, -0.001, 4.403], [1.257, 4.45, 4.402], [5.036, -0.0, 4.404], [2.518, 7.118, 4.403], [5.036, 7.12, 4.402], [1.26, 8.01, 4.401], [3.774, 4.449, 4.401], [3.777, 8.01, 4.402], [-0.002, 3.559, 4.402], [1.258, 1.78, 5.66], [3.776, 1.78, 5.659], [1.257, 5.339, 5.661], [1.26, 8.9, 5.659], [3.775, 5.338, 5.659], [3.779, 8.899, 5.66], [2.516, 6.228, 5.66], [5.036, 9.789, 5.659], [2.517, 2.67, 5.663], [2.52, 9.788, 5.66], [5.033, 6.229, 5.658], [5.035, 2.671, 5.661], [2.517, 7.12, 6.922], [1.258, 0.887, 6.918], [3.774, 4.446, 6.919], [1.258, 8.006, 6.918], [5.035, 7.12, 6.919], [1.256, 4.447, 6.922], [-0.001, 0.001, 6.919], [3.776, 0.886, 6.919], [5.033, 3.563, 6.922], [2.515, 3.562, 6.923], [2.517, 0.001, 6.92], [3.776, 8.005, 6.919], [3.777, 5.359, 8.144], [5.034, 2.652, 8.152], [2.516, 6.209, 8.152], [1.258, 1.8, 8.145], [1.264, 8.917, 8.144], [2.522, 9.77, 8.147], [5.036, 6.211, 8.15], [0.005, 9.77, 8.147], [2.516, 2.653, 8.155], [1.258, 5.357, 8.153], [3.774, 1.8, 8.146], [3.781, 8.918, 8.146], [3.774, 4.759, 9.058], [1.266, 8.32, 9.06], [1.26, 1.207, 9.062], [0.007, 3.249, 9.068], [5.032, 6.807, 9.066], [2.52, 10.367, 9.062], [2.515, 6.801, 9.071], [3.787, 8.318, 9.058], [0.01, 10.368, 9.063], [3.769, 1.199, 9.059], [1.256, 4.767, 9.073], [2.525, 3.244, 9.075], [3.731, 4.831, 12.091], [2.05, 1.278, 12.096], [0.376, 8.397, 12.098], [4.604, 2.304, 12.67], [2.927, 9.429, 12.67], [1.253, 5.865, 12.673], [3.844, 6.937, 13.763], [0.487, 10.501, 13.767], [2.165, 3.378, 13.769], [4.745, 4.414, 14.634], [1.39, 7.975, 14.635], [3.067, 0.854, 14.636], [0.609, 1.906, 15.464], [2.288, 5.466, 15.464], [3.967, 9.026, 15.462], [3.195, 2.944, 16.347], [4.872, 6.504, 16.345], [1.516, 10.065, 16.347], [0.744, 3.978, 17.227], [2.422, 7.538, 17.227], [4.101, 0.417, 17.227], [3.333, 5.024, 18.103], [5.012, 8.584, 18.103], [1.655, 1.464, 18.103], [4.246, 2.508, 18.977], [0.889, 6.068, 18.977], [2.567, 9.628, 18.977], [1.801, 3.54, 19.86], [3.48, 7.101, 19.861], [0.122, -0.02, 19.86], [4.382, 4.58, 20.74], [1.024, 8.14, 20.738], [2.703, 1.019, 20.738]]}, "structure_relaxed_in_r2scan": {"lattice_angstrom": [[5.035, 0.0, 0.0], [0.0, 10.682, 0.0], [2.131, -5.278, 37.381]], "species": ["Ta", "Ta", "Ta", "Al", "Al", "Al", "Al", "Al", "Al", "Al", "Al", "Al", "H", "H", "H", "H", "H", "H", "H", "H", "H", "H", "H", "H", "C", "C", "C", "C", "C", "C", "C", "C", "C", "C", "C", "C", "C", "C", "C", "C", "C", "C", "C", "C", "C", "C", "C", "C", "C", "C", "C", "C", "C", "C", "C", "C", "C", "C", "C", "C", "C", "C", "C", "C", "C", "C", "C", "C", "C", "C", "C", "C", "C", "C", "C", "C", "C", "C", "C", "C", "C", "C", "C", "C", "C", "C", "C", "C", "C", "C", "C", "C", "C", "C", "C", "C", "C", "C", "C", "C", "C", "C", "C", "C", "C", "C", "C", "C", "C", "C", "C", "C", "C", "C", "C", "C", "C", "C", "C", "C", "C", "C", "C", "C", "C", "C", "C", "C", "C", "C", "C", "C", "C", "C", "C", "C", "C", "C", "C", "C", "C", "C", "C", "C", "C", "C", "C", "C", "C", "C", "C", "C", "C", "C", "C", "C", "C", "C", "C", "C", "C", "C", "C", "C", "C", "C", "C", "C", "C", "C", "C", "C", "C", "C", "C", "C", "C", "C", "C", "C", "C", "C", "C", "C", "C", "C", "C", "C", "C", "C", "C", "C", "C", "C", "C", "C", "C", "C", "C", "C", "C", "C", "C", "C", "H", "H", "H", "H", "H", "H", "H", "H", "H", "H", "H", "H", "Al", "Al", "Al", "Al", "Al", "Al", "Al", "Al", "Al", "Ta", "Ta", "Ta", "Al", "Al", "Al", "Al", "Al", "Al", "Al", "Al", "Al", "Ta", "Ta", "Ta", "Al", "Al", "Al", "Al", "Al", "Al", "Al", "Al", "Al"], "cartesian_positions_angstrom": [[1.52, 3.78, -15.825], [4.876, 0.219, -15.824], [3.198, 7.34, -15.825], [4.122, 4.806, -14.951], [0.765, 8.366, -14.951], [2.444, 1.247, -14.95], [5.046, 2.307, -13.888], [3.367, 9.426, -13.889], [1.69, 5.867, -13.887], [0.943, 10.435, -13.284], [4.302, 6.874, -13.284], [2.624, 3.315, -13.282], [3.78, 4.765, -10.347], [2.518, 6.803, -10.347], [1.26, 8.326, -10.349], [5.034, 6.807, -10.341], [3.778, 8.327, -10.348], [3.773, 1.21, -10.346], [5.04, 3.245, -10.343], [1.254, 4.764, -10.347], [2.521, 10.364, -10.337], [0.001, 10.361, -10.339], [2.518, 3.249, -10.34], [1.261, 1.211, -10.342], [2.517, 6.21, -9.43], [3.778, 5.358, -9.43], [3.777, 8.916, -9.428], [5.036, 6.211, -9.425], [1.258, 8.916, -9.43], [3.776, 1.798, -9.426], [1.257, 5.355, -9.428], [5.037, 2.651, -9.427], [2.518, 9.768, -9.421], [1.261, 1.8, -9.422], [2.518, 2.653, -9.422], [5.035, 9.768, -9.42], [3.778, 4.448, -8.199], [3.779, 8.007, -8.197], [2.519, 7.123, -8.199], [2.518, 0.002, -8.191], [-0.001, 3.562, -8.194], [3.776, 0.886, -8.194], [1.258, 4.445, -8.198], [5.037, 7.123, -8.195], [1.259, 8.008, -8.197], [1.261, 0.886, -8.194], [2.519, 3.564, -8.192], [5.036, 10.687, -8.194], [3.778, 5.339, -6.936], [1.26, 1.779, -6.933], [1.26, 8.895, -6.932], [3.777, 1.778, -6.931], [1.258, 5.337, -6.935], [2.52, 2.672, -6.929], [-0.0, 2.671, -6.93], [2.519, 9.788, -6.93], [2.517, 6.233, -6.933], [5.037, 6.233, -6.932], [5.037, 9.79, -6.932], [3.778, 8.895, -6.932], [3.777, 4.454, -5.672], [2.518, 3.56, -5.67], [1.259, 8.011, -5.669], [2.519, -0.005, -5.67], [5.036, 3.56, -5.671], [1.26, 4.454, -5.67], [0.0, -0.005, -5.67], [3.778, 0.889, -5.672], [1.259, 0.889, -5.673], [2.517, 7.116, -5.669], [5.037, 7.115, -5.668], [3.778, 8.01, -5.668], [-0.001, 2.673, -4.409], [2.519, 2.673, -4.409], [2.52, 9.792, -4.406], [1.26, 8.901, -4.41], [1.258, 5.34, -4.408], [2.516, 6.232, -4.407], [1.259, 1.779, -4.411], [0.001, 6.231, -4.405], [5.036, 9.791, -4.408], [3.777, 1.777, -4.411], [3.777, 8.9, -4.408], [3.776, 5.342, -4.409], [0.0, 7.121, -3.147], [3.777, 4.451, -3.147], [0.0, 0.0, -3.147], [3.777, 8.011, -3.147], [0.0, 3.561, -3.147], [3.777, 0.89, -3.147], [2.518, 7.121, -3.147], [1.259, 4.451, -3.147], [2.518, 0.0, -3.147], [1.259, 8.011, -3.147], [2.518, 3.561, -3.147], [1.259, 0.89, -3.147], [1.259, 8.902, -1.888], [0.0, 6.231, -1.888], [1.259, 1.78, -1.888], [0.0, 9.792, -1.888], [1.259, 5.341, -1.888], [0.0, 2.67, -1.888], [3.777, 8.902, -1.888], [2.518, 6.231, -1.888], [3.777, 1.78, -1.888], [2.518, 9.792, -1.888], [3.777, 5.341, -1.888], [2.518, 2.67, -1.888], [2.518, 0.0, -0.629], [1.259, 8.011, -0.629], [2.518, 3.561, -0.629], [1.259, 0.89, -0.629], [2.518, 7.121, -0.629], [1.259, 4.451, -0.629], [0.0, 0.0, -0.629], [3.777, 8.011, -0.629], [0.0, 3.561, -0.629], [3.777, 0.89, -0.629], [0.0, 7.121, -0.629], [3.777, 4.451, -0.629], [3.777, 1.78, 0.629], [2.518, 9.792, 0.629], [3.777, 5.341, 0.629], [2.518, 2.67, 0.629], [3.777, 8.902, 0.629], [2.518, 6.231, 0.629], [1.259, 1.78, 0.629], [0.0, 9.792, 0.629], [1.259, 5.341, 0.629], [0.0, 2.67, 0.629], [1.259, 8.902, 0.629], [0.0, 6.231, 0.629], [0.0, 3.561, 1.888], [3.777, 0.89, 1.888], [0.0, 7.121, 1.888], [3.777, 4.451, 1.888], [0.0, 0.0, 1.888], [3.777, 8.011, 1.888], [2.518, 3.561, 1.888], [1.259, 0.89, 1.888], [2.518, 7.121, 1.888], [1.259, 4.451, 1.888], [2.518, 0.0, 1.888], [1.259, 8.011, 1.888], [1.259, 5.341, 3.147], [0.0, 2.67, 3.147], [1.259, 8.902, 3.147], [0.0, 6.231, 3.147], [1.259, 1.78, 3.147], [0.0, 9.792, 3.147], [3.777, 5.341, 3.147], [2.518, 2.67, 3.147], [3.777, 8.902, 3.147], [2.518, 6.231, 3.147], [3.777, 1.78, 3.147], [2.518, 9.792, 3.147], [3.778, 0.891, 4.408], [2.518, 3.56, 4.408], [1.26, 0.891, 4.407], [2.518, 0.0, 4.408], [1.26, 4.452, 4.408], [5.037, -0.0, 4.408], [2.519, 7.121, 4.406], [5.036, 7.122, 4.406], [1.261, 8.01, 4.407], [3.776, 4.45, 4.406], [3.777, 8.011, 4.406], [0.001, 3.563, 4.405], [1.254, 1.779, 5.668], [3.774, 1.782, 5.666], [1.257, 5.341, 5.667], [1.256, 8.9, 5.664], [3.774, 5.34, 5.663], [3.774, 8.9, 5.666], [2.516, 6.232, 5.664], [5.033, 9.792, 5.667], [2.513, 2.671, 5.668], [2.515, 9.791, 5.666], [5.033, 6.23, 5.663], [5.032, 2.674, 5.663], [2.514, 7.121, 6.926], [1.254, 0.887, 6.93], [3.772, 4.449, 6.925], [1.256, 8.007, 6.926], [5.031, 7.123, 6.925], [1.254, 4.449, 6.929], [-0.004, 0.002, 6.929], [3.773, 0.888, 6.928], [5.031, 3.565, 6.926], [2.513, 3.564, 6.929], [2.514, 0.004, 6.926], [3.772, 8.006, 6.926], [3.773, 5.36, 8.154], [5.029, 2.653, 8.156], [2.513, 6.212, 8.159], [1.254, 1.804, 8.157], [1.255, 8.921, 8.155], [2.514, 9.773, 8.157], [5.031, 6.214, 8.158], [-0.006, 9.77, 8.158], [2.513, 2.654, 8.159], [1.254, 5.359, 8.161], [3.77, 1.8, 8.158], [3.772, 8.918, 8.155], [3.773, 4.768, 9.074], [1.257, 8.329, 9.074], [1.255, 1.208, 9.073], [-0.0, 3.244, 9.074], [5.033, 6.806, 9.075], [2.516, 10.364, 9.076], [2.51, 6.802, 9.078], [3.775, 8.329, 9.075], [-0.006, 10.36, 9.076], [3.769, 1.207, 9.075], [1.251, 4.768, 9.079], [2.517, 3.246, 9.077], [3.637, 4.878, 12.056], [1.959, 1.32, 12.058], [0.281, 8.442, 12.058], [4.571, 2.328, 12.661], [2.894, 9.449, 12.662], [1.215, 5.887, 12.662], [3.816, 6.947, 13.724], [0.459, 10.509, 13.725], [2.137, 3.388, 13.726], [4.739, 4.414, 14.599], [1.383, 7.975, 14.599], [3.061, 0.854, 14.599], [0.609, 1.902, 15.429], [2.288, 5.463, 15.429], [3.966, 9.023, 15.428], [3.189, 2.946, 16.315], [4.867, 6.507, 16.314], [1.51, 10.068, 16.314], [0.756, 3.973, 17.208], [2.435, 7.534, 17.208], [4.114, 0.412, 17.207], [3.356, 5.019, 18.078], [5.034, 8.579, 18.078], [1.677, 1.458, 18.078], [4.276, 2.503, 18.948], [0.919, 6.064, 18.948], [2.597, 9.625, 18.948], [1.843, 3.531, 19.841], [3.522, 7.091, 19.842], [0.164, -0.03, 19.841], [4.423, 4.575, 20.728], [1.066, 8.135, 20.728], [2.744, 1.014, 20.727]]}}, {"contact_face": "(101)", "contact_strains_percent": [2.9, -2.6], "area_angstrom2": 35.9, "formula": "C120H16Al24Ta6", "electron_barrier_eV": 4.85, "hole_barrier_eV": 0.45, "interface_energy_J_per_m2": 0.94, "rough_electron_barriers_at_the_semiconductors_upper_and_lower_faces_from_the_field_in_its_middle_eV": [4.91, 4.79], "k_mesh": [6, 4, 1], "largest_force_eV_per_angstrom": 0.246, "relaxation_settled": true, "thickest_mixed_layer_angstrom": 0.0, "contact_atoms": 30, "contact_atoms_over_3.6_angstrom_from_the_semiconductors": 30, "structure_from_the_learned_potential": {"lattice_angstrom": [[-5.035, 0.0, 0.0], [-2.518, -7.121, 0.0], [0.625, -3.419, 37.562]], "species": ["Ta", "Ta", "Al", "Al", "Al", "Al", "Al", "Al", "H", "H", "H", "H", "H", "H", "H", "H", "C", "C", "C", "C", "C", "C", "C", "C", "C", "C", "C", "C", "C", "C", "C", "C", "C", "C", "C", "C", "C", "C", "C", "C", "C", "C", "C", "C", "C", "C", "C", "C", "C", "C", "C", "C", "C", "C", "C", "C", "C", "C", "C", "C", "C", "C", "C", "C", "C", "C", "C", "C", "C", "C", "C", "C", "C", "C", "C", "C", "C", "C", "C", "C", "C", "C", "C", "C", "C", "C", "C", "C", "C", "C", "C", "C", "C", "C", "C", "C", "C", "C", "C", "C", "C", "C", "C", "C", "C", "C", "C", "C", "C", "C", "C", "C", "C", "C", "C", "C", "C", "C", "C", "C", "C", "C", "C", "C", "C", "C", "C", "C", "C", "C", "C", "C", "C", "C", "C", "C", "H", "H", "H", "H", "H", "H", "H", "H", "Al", "Al", "Al", "Al", "Al", "Al", "Ta", "Ta", "Al", "Al", "Al", "Al", "Al", "Al", "Ta", "Ta", "Al", "Al", "Al", "Al", "Al", "Al"], "cartesian_positions_angstrom": [[-4.507, -2.974, -15.932], [-3.248, 0.586, -15.933], [-0.681, -0.447, -15.073], [-1.939, -4.006, -15.068], [-3.09, -1.484, -13.962], [-4.352, -5.047, -13.965], [-5.562, -2.517, -13.367], [-6.823, -6.088, -13.371], [-1.246, -2.347, -10.322], [-2.517, -0.317, -10.322], [-5.033, -0.311, -10.336], [-3.778, -2.356, -10.324], [-2.518, -3.88, -10.332], [-6.302, -5.912, -10.322], [-5.044, -3.872, -10.329], [-3.788, -5.908, -10.332], [-2.517, -0.906, -9.401], [-1.255, -1.753, -9.405], [-5.032, -0.902, -9.416], [-3.775, -1.76, -9.408], [-2.523, -4.468, -9.41], [-5.046, -4.466, -9.412], [-3.786, -5.316, -9.414], [-6.301, -5.322, -9.402], [-2.522, -7.118, -8.181], [-1.261, -2.668, -8.18], [-2.519, 0.007, -8.173], [-3.778, -2.672, -8.18], [-5.039, -3.554, -8.183], [-2.518, -3.556, -8.181], [-6.298, -6.233, -8.174], [-3.778, -6.228, -8.183], [-2.517, -4.448, -6.921], [-6.29, -5.336, -6.919], [-1.253, -1.782, -6.917], [-5.031, -0.889, -6.922], [-2.511, -0.89, -6.918], [-5.03, -4.445, -6.924], [-3.771, -1.78, -6.921], [-3.775, -5.341, -6.919], [-2.516, -3.562, -5.66], [-1.257, -2.672, -5.659], [-6.292, -6.229, -5.662], [-5.03, -3.558, -5.664], [-2.514, 0.002, -5.661], [-3.773, -6.231, -5.662], [-7.55, -7.12, -5.664], [-3.772, -2.667, -5.661], [-1.252, -1.78, -4.403], [-3.777, -5.34, -4.405], [-2.516, -4.454, -4.402], [-3.773, -1.777, -4.401], [-6.29, -5.34, -4.402], [-2.511, -0.89, -4.404], [-5.032, -0.888, -4.406], [-5.034, -4.449, -4.406], [-5.036, -3.561, -3.147], [-6.294, -6.231, -3.147], [-2.518, -3.561, -3.147], [-3.777, -6.231, -3.147], [-2.518, 0.0, -3.147], [-3.777, -2.67, -3.147], [0.0, 0.0, -3.147], [-1.259, -2.67, -3.147], [-3.777, -1.78, -1.888], [-5.036, -4.451, -1.888], [-1.259, -1.78, -1.888], [-2.518, -4.451, -1.888], [-3.777, -5.341, -1.888], [-2.518, -0.89, -1.888], [-6.294, -5.341, -1.888], [-5.036, -0.89, -1.888], [-2.518, 0.0, -0.629], [-3.777, -2.67, -0.629], [0.0, 0.0, -0.629], [-1.259, -2.67, -0.629], [-2.518, -3.561, -0.629], [-3.777, -6.231, -0.629], [-5.036, -3.561, -0.629], [-6.294, -6.231, -0.629], [-3.777, -5.341, 0.629], [-2.518, -0.89, 0.629], [-6.294, -5.341, 0.629], [-5.036, -0.89, 0.629], [-1.259, -1.78, 0.629], [-2.518, -4.451, 0.629], [-3.777, -1.78, 0.629], [-5.036, -4.451, 0.629], [-2.518, -3.561, 1.888], [-3.777, -6.231, 1.888], [-5.036, -3.561, 1.888], [-6.294, -6.231, 1.888], [0.0, 0.0, 1.888], [-1.259, -2.67, 1.888], [-2.518, 0.0, 1.888], [-3.777, -2.67, 1.888], [-1.259, -1.78, 3.147], [-2.518, -4.451, 3.147], [-3.777, -1.78, 3.147], [-5.036, -4.451, 3.147], [-6.294, -5.341, 3.147], [-5.036, -0.89, 3.147], [-3.777, -5.341, 3.147], [-2.518, -0.89, 3.147], [-5.032, -7.119, 4.404], [-3.778, -2.669, 4.405], [-3.774, -6.23, 4.406], [-1.262, -2.67, 4.406], [-5.032, 0.002, 4.406], [-6.291, -6.229, 4.407], [-5.037, -3.559, 4.402], [-2.521, -3.562, 4.406], [-3.772, -5.339, 5.664], [-6.291, -5.337, 5.664], [-1.256, -1.779, 5.664], [-5.031, -4.448, 5.662], [-2.514, -0.887, 5.664], [-5.032, -0.889, 5.663], [-3.772, -1.778, 5.662], [-2.515, -4.447, 5.668], [-6.295, -6.23, 6.922], [-7.554, -7.114, 6.92], [-2.512, -3.554, 6.928], [-3.777, -6.23, 6.925], [-3.771, -2.671, 6.921], [-5.026, -3.559, 6.924], [-1.249, -2.674, 6.921], [-5.036, -7.114, 6.923], [-6.284, -5.319, 8.15], [-3.771, -1.757, 8.146], [-3.766, -5.32, 8.155], [-2.508, -4.468, 8.155], [-5.027, -0.904, 8.15], [-5.024, -4.468, 8.155], [-1.25, -1.759, 8.15], [-2.511, -0.908, 8.151], [-6.282, -5.913, 9.068], [-3.775, -2.354, 9.061], [-2.505, -3.874, 9.072], [-3.769, -5.915, 9.072], [-5.022, -0.312, 9.068], [-1.249, -2.355, 9.065], [-5.022, -3.878, 9.075], [-2.518, -0.313, 9.069], [-5.826, -5.667, 12.084], [-4.568, -2.114, 12.086], [-1.997, -3.146, 12.674], [-3.256, -6.704, 12.675], [-3.154, -0.626, 13.778], [-4.413, -4.188, 13.782], [-0.586, -1.651, 14.641], [-1.844, -5.212, 14.642], [-4.282, -6.254, 15.493], [-3.024, -2.692, 15.492], [-4.226, -0.174, 16.366], [-5.485, -3.734, 16.366], [-1.667, -1.216, 17.252], [-2.926, -4.777, 17.251], [-4.122, -2.243, 18.135], [-5.382, -5.804, 18.135], [-2.803, -6.835, 19.02], [-1.544, -3.274, 19.02], [-2.751, -0.758, 19.902], [-4.01, -4.319, 19.901], [-5.222, -1.796, 20.781], [-6.481, -5.358, 20.78]]}, "structure_relaxed_in_r2scan": {"lattice_angstrom": [[-5.035, 0.0, 0.0], [-2.518, -7.121, 0.0], [0.595, -3.409, 37.583]], "species": ["Ta", "Ta", "Al", "Al", "Al", "Al", "Al", "Al", "H", "H", "H", "H", "H", "H", "H", "H", "C", "C", "C", "C", "C", "C", "C", "C", "C", "C", "C", "C", "C", "C", "C", "C", "C", "C", "C", "C", "C", "C", "C", "C", "C", "C", "C", "C", "C", "C", "C", "C", "C", "C", "C", "C", "C", "C", "C", "C", "C", "C", "C", "C", "C", "C", "C", "C", "C", "C", "C", "C", "C", "C", "C", "C", "C", "C", "C", "C", "C", "C", "C", "C", "C", "C", "C", "C", "C", "C", "C", "C", "C", "C", "C", "C", "C", "C", "C", "C", "C", "C", "C", "C", "C", "C", "C", "C", "C", "C", "C", "C", "C", "C", "C", "C", "C", "C", "C", "C", "C", "C", "C", "C", "C", "C", "C", "C", "C", "C", "C", "C", "C", "C", "C", "C", "C", "C", "C", "C", "H", "H", "H", "H", "H", "H", "H", "H", "Al", "Al", "Al", "Al", "Al", "Al", "Ta", "Ta", "Al", "Al", "Al", "Al", "Al", "Al", "Ta", "Ta", "Al", "Al", "Al", "Al", "Al", "Al"], "cartesian_positions_angstrom": [[-4.491, -2.983, -15.931], [-3.233, 0.578, -15.93], [-0.687, -0.449, -15.074], [-1.945, -4.009, -15.071], [-3.086, -1.495, -14.006], [-4.345, -5.055, -14.007], [-5.608, -2.507, -13.376], [-6.869, -6.072, -13.376], [-1.254, -2.354, -10.335], [-2.52, -0.323, -10.337], [-5.041, -0.324, -10.337], [-3.777, -2.351, -10.334], [-2.513, -3.878, -10.331], [-6.294, -5.91, -10.339], [-5.03, -3.879, -10.333], [-3.777, -5.914, -10.328], [-2.521, -0.91, -9.416], [-1.26, -1.763, -9.416], [-5.039, -0.908, -9.415], [-3.78, -1.761, -9.415], [-2.518, -4.469, -9.413], [-5.036, -4.469, -9.414], [-3.777, -5.322, -9.411], [-6.295, -5.323, -9.416], [-2.518, -7.121, -8.182], [-1.26, -2.672, -8.184], [-2.518, 0.001, -8.182], [-3.777, -2.672, -8.183], [-5.035, -3.558, -8.181], [-2.518, -3.558, -8.182], [-6.296, -6.233, -8.185], [-3.778, -6.234, -8.18], [-2.519, -4.452, -6.921], [-6.293, -5.344, -6.922], [-1.257, -1.781, -6.922], [-5.035, -0.891, -6.921], [-2.519, -0.891, -6.92], [-5.036, -4.45, -6.92], [-3.776, -1.782, -6.92], [-3.777, -5.342, -6.919], [-2.516, -3.561, -5.663], [-1.259, -2.671, -5.664], [-6.296, -6.233, -5.664], [-5.034, -3.56, -5.664], [-2.517, -0.0, -5.662], [-3.777, -6.234, -5.663], [-7.552, -7.122, -5.665], [-3.776, -2.672, -5.663], [-1.259, -1.78, -4.406], [-3.776, -5.343, -4.407], [-2.521, -4.451, -4.405], [-3.776, -1.779, -4.406], [-6.295, -5.342, -4.406], [-2.519, -0.89, -4.405], [-5.038, -0.89, -4.406], [-5.037, -4.451, -4.406], [-5.036, -3.561, -3.147], [-6.294, -6.231, -3.147], [-2.518, -3.561, -3.147], [-3.777, -6.231, -3.147], [-2.518, 0.0, -3.147], [-3.777, -2.67, -3.147], [0.0, 0.0, -3.147], [-1.259, -2.67, -3.147], [-3.777, -1.78, -1.888], [-5.036, -4.451, -1.888], [-1.259, -1.78, -1.888], [-2.518, -4.451, -1.888], [-3.777, -5.341, -1.888], [-2.518, -0.89, -1.888], [-6.294, -5.341, -1.888], [-5.036, -0.89, -1.888], [-2.518, 0.0, -0.629], [-3.777, -2.67, -0.629], [0.0, 0.0, -0.629], [-1.259, -2.67, -0.629], [-2.518, -3.561, -0.629], [-3.777, -6.231, -0.629], [-5.036, -3.561, -0.629], [-6.294, -6.231, -0.629], [-3.777, -5.341, 0.629], [-2.518, -0.89, 0.629], [-6.294, -5.341, 0.629], [-5.036, -0.89, 0.629], [-1.259, -1.78, 0.629], [-2.518, -4.451, 0.629], [-3.777, -1.78, 0.629], [-5.036, -4.451, 0.629], [-2.518, -3.561, 1.888], [-3.777, -6.231, 1.888], [-5.036, -3.561, 1.888], [-6.294, -6.231, 1.888], [0.0, 0.0, 1.888], [-1.259, -2.67, 1.888], [-2.518, 0.0, 1.888], [-3.777, -2.67, 1.888], [-1.259, -1.78, 3.147], [-2.518, -4.451, 3.147], [-3.777, -1.78, 3.147], [-5.036, -4.451, 3.147], [-6.294, -5.341, 3.147], [-5.036, -0.89, 3.147], [-3.777, -5.341, 3.147], [-2.518, -0.89, 3.147], [-5.036, -7.121, 4.404], [-3.774, -2.671, 4.406], [-3.78, -6.23, 4.405], [-1.257, -2.672, 4.405], [-5.036, -0.0, 4.405], [-6.297, -6.23, 4.405], [-5.032, -3.559, 4.404], [-2.514, -3.561, 4.405], [-3.775, -5.341, 5.664], [-6.291, -5.341, 5.664], [-1.257, -1.782, 5.664], [-5.035, -4.447, 5.663], [-2.517, -0.888, 5.663], [-5.035, -0.889, 5.663], [-3.774, -1.782, 5.665], [-2.517, -4.449, 5.666], [-6.292, -6.234, 6.925], [-7.551, -7.118, 6.925], [-2.516, -3.559, 6.928], [-3.776, -6.233, 6.926], [-3.776, -2.673, 6.927], [-5.036, -3.557, 6.926], [-1.26, -2.672, 6.926], [-5.033, -7.12, 6.928], [-6.292, -5.321, 8.154], [-3.775, -1.767, 8.162], [-3.775, -5.32, 8.156], [-2.515, -4.465, 8.164], [-5.035, -0.908, 8.156], [-5.035, -4.466, 8.158], [-1.254, -1.766, 8.16], [-2.512, -0.914, 8.156], [-6.295, -5.918, 9.071], [-3.779, -2.359, 9.081], [-2.512, -3.87, 9.081], [-3.774, -5.911, 9.075], [-5.038, -0.317, 9.075], [-1.258, -2.36, 9.077], [-5.035, -3.874, 9.077], [-2.512, -0.319, 9.071], [-5.77, -5.686, 12.057], [-4.511, -2.127, 12.057], [-1.995, -3.141, 12.686], [-3.254, -6.702, 12.687], [-3.137, -0.627, 13.753], [-4.395, -4.187, 13.754], [-0.588, -1.654, 14.613], [-1.847, -5.215, 14.613], [-4.292, -6.251, 15.482], [-3.033, -2.69, 15.481], [-4.233, -0.176, 16.357], [-5.492, -3.737, 16.358], [-1.667, -1.214, 17.255], [-2.925, -4.774, 17.255], [-4.129, -2.243, 18.132], [-5.388, -5.804, 18.132], [-2.815, -6.833, 19.008], [-1.556, -3.273, 19.008], [-2.765, -0.75, 19.905], [-4.023, -4.31, 19.904], [-5.226, -1.795, 20.781], [-6.485, -5.357, 20.781]]}}], "notes_on_the_results": {"notes": ["at hole barriers under 0.59 eV the Fermi level is inside r²SCAN's own valence band, whose holes may hold the barrier up", "the search could add or remove atoms at the chemical potentials given, as if from a reservoir, and the interface energy includes what that gained; had the two crystals been their only source, with pure elements left over, the same cells would give 1.15 J/m², or less if those elements reacted in turn"]}, "run_times": ["structure search with the learned potential PET-MAD, 3 runs (166 to 252 atoms): 764 to 1,362 s each on 16 vCPUs (Intel Xeon).", "r²SCAN relaxation in our DFT code, 3 runs (166 to 252 atoms): 153 to 596 s each on 16 vCPUs (AMD EPYC).", "r²SCAN single point in our DFT code, 3 runs (166 to 252 atoms): 480 to 1,291 s each on 16 vCPUs (AMD EPYC, Intel Xeon)."]}